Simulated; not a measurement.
{"formula": "WRu2Ir", "space_group": "Cmcm", "property": "electric field gradients and quadrupole couplings", "method": {"name": "r²SCAN", "program": "dft", "known_error": "These runs use's own PAW data, which differ from the ground state's."}, "notes": ["The gradients are for atoms at rest. Vzz is the tensor's principal value of largest size. A coupling is the size of eQVzz/h, for the isotope's tabulated quadrupole moment Q (Stone, IAEA, INDC(NDS)-0833, 2021).", "Spin–orbit coupling is left out, which can move the gradients at and beside W and Ir. In our tests it moved some heavy elements' by next to nothing, and Bi's in Bi₂Se₃ by over half.", "We haven't compared a gradient at W with measurement, so the known error doesn't cover it."], "caution": "Some of these results are doubtful; see the notes after them.", "structure": {"cell": {"a": 5.489, "b": 9.465, "c": 4.357}, "sites": [["W", "4c", 0, 0.1644, 0.25], ["Ru", "8g", 0.2488, 0.9183, 0.25], ["Ir", "4c", 0, 0.6662, 0.25]], "relaxed_in": "r²SCAN", "starting_structure": "a guess, made by putting other elements into another crystal's structure, and relaxing or resizing it with learned potentials"}, "values": {"sites": {"W": {"Vzz_1e21_V_per_m2": -7.72, "asymmetry": 0.0}, "Ru": {"Vzz_1e21_V_per_m2": -4.29, "asymmetry": 0.02, "isotope": "101Ru", "quadrupole_coupling_size_MHz": 47.7, "highest_NQR_line_MHz": 14.3}, "Ir": {"Vzz_1e21_V_per_m2": -8.96, "asymmetry": 0.21, "Vzz_axis": "along c", "isotope": "191Ir", "quadrupole_coupling_size_MHz": 177, "highest_NQR_line_MHz": 89.0}}}, "ground_state": {"method": "r²SCAN", "program": "dft", "energy_above_hull_meV_per_atom": 0, "magnetic_order": "none"}, "notes_on_the_results": {"notes": ["By Löwdin's projections in the DFT code, Ir's d orbitals hold 7.84 electrons, and dxy + dx²−y² − (dxz + dyz)/2 − dz² is −0.01, with z along the axis of Vzz. These counts move charge from anions to cations, so they compare only between sites with like neighbours, and to about 0.03 electron. A positive imbalance makes Vzz more positive, but uneven p orbitals, which aren't counted, often outweigh it.", "The gradient at Ir is less sure than the known error says.", "At W and Ru, a coarser mesh of k-points may change the gradient by up to a quarter, or by 0.04 × 10²¹ V/m² where it is small.", "The remaining notes are on the crystal's structure and ground state.", "Learned potentials relaxed some other structures of this formula and put them higher, and DFT didn't calculate them, so one may still be lower."]}, "run_times": {"this_property": ["r²SCAN single point with electric field gradients (8 atoms, 3,744 k-points): 3.6 min on 4 vCPUs (Intel Xeon).", "r²SCAN single point with electric field gradients on a coarser k-mesh as a check (8 atoms, 1,728 k-points): 54 s on 4 vCPUs (Intel Xeon).", "r²SCAN single point (8 atoms, 864 k-points): 51 s on 4 vCPUs (Intel Xeon).", "Together these used 21 vCPU-minutes."]}}